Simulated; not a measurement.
{"formula": "Ba5InGa5", "space_group": "P-6m2", "property": "Bader charges", "method": {"name": "r²SCAN, with Bader's analysis of the density", "program": "our DFT code", "known_error": "In our tests on over 100 crystals, our DFT code's and VASP's mean charges of an element differed by 0.01 e in the median, and by about 0.3 e at most, in perchlorates, where our DFT code's match a calculation with all the electrons."}, "notes": ["Sites are numbered by element in the order of the structure's list, and are given only where an element's atoms differ by 0.05 e or more.", "A Bader charge is not an oxidation state: in a salt it's usually smaller, and in an alloy it also counts how the atoms share the space.", "Our own script averages the atoms' charges, and gives any maximum of the density on a bond between two like atoms of a non-metal or metalloid to those atoms.", "Electrons between the atoms, as in an electride, count as an atom's unless the density has a maximum there."], "structure": {"cell": {"a": 6.195, "c": 10.706}, "sites": [["Ba", "1a", 0, 0, 0], ["Ba", "2h", "1/3", "2/3", 0.334], ["Ba", "2i", "2/3", "1/3", 0.2005], ["In", "1c", "1/3", "2/3", 0], ["Ga", "2g", 0, 0, 0.3502], ["Ga", "3k", 0.806, 0.194, 0.5]], "relaxed_in": "r²SCAN", "starting_structure": "a calculated one from the Alexandria database"}, "values": {"mean_charges_e": {"Ba": 1.07, "In": -2.17, "Ga": -0.64}, "charges_of_unlike_sites_e": {"Ga1": -0.7, "Ga2": -0.59}, "mean_basin_volumes_Å3": {"Ba": 32.0, "In": 61.9, "Ga": 26.8}}, "ground_state": {"method": "r²SCAN", "program": "our DFT code", "energy_above_hull_meV_per_atom": 14, "magnetic_order": "none"}, "run_times": {"this_property": ["Our DFT code, r²SCAN single point with Bader charges (11 atoms, 384 k-points): 50 s on 4 vCPUs (AMD EPYC)."]}}